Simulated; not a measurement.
{"formula": "C8H24Br3N4O4Pd", "space_group": "C2", "property": "relaxed structure and formation energy", "method": {"name": "r²SCAN+rVV10", "program": "dft", "known_error": "On molecular and organic crystals with hydrogen in our tests, none with a Hubbard U, it put 14 formation energies 0.1 eV per atom below their measured enthalpies, and made volumes 5% too small, on average. Its competing phases and elements may have used one too. Put on one zero, their energies agreed within 0.13 meV per atom in nine of ten, but about one magnetic run in fifty ended in another state."}, "notes": ["The hull is built from a list of measured and predicted phases of these elements, in the same method. Most of those were relaxed by a learned potential and then loosely by DFT, which in a few left the potential's cell as it was.", "In our tests the cohesive energies of 22 transition metals missed by 0.4 eV per atom on average, and a compound carries its elements' errors in proportion.", "The formation energy leaves out zero-point energy, which matters with so much hydrogen, and in our tests those of compounds rich in N–H bonds lay 0.06 to 0.19 eV per atom below their measured enthalpies.", "An organic compound can lie far above the hull and still keep, since its bonds change only over high barriers.", "The groups are judged by their atoms' distances, and leave out bonds to metals.", "A label such as N1 counts that element's sites, in the structure's order.", "Our list of phases has no other structure of this formula, so none was compared."], "caution": "Some of these results are doubtful; see the notes after them.", "values": {"formation_energy_eV_per_atom": -0.418, "energy_above_hull_meV_per_atom": 160, "cohesive_energy_eV_per_atom": 3.99, "band_gap_eV": 0.0, "states_at_fermi_level_per_eV_per_atom": 0.009, "unenhanced_sommerfeld_coefficient_mJ_per_K2_per_mol_of_atoms": 0.02, "density_g_per_cm3": 2.37, "volume_Å3_per_atom": 9.32, "magnetic_order": "none", "covalent_groups_of_non_metals_per_formula_unit": {"C4H12N2O2": 2}, "dimensions_of_bonding": 1, "is_polar": true, "nearest_neighbours_Å": {"H–O": 0.97, "N–H": 1.03, "H–C": 1.09, "N–Pd": 2.06, "H–Br": 2.24, "Pd–Br": 2.58}, "neighbours": {"N1 and N2": "2 H at 1.03 Å (107° apart), 1 C at 1.49 to 1.50 Å and 1 Pd at 2.06 Å (C–N–Pd 110 to 111°)", "H1 and H3": "1 N at 1.03 Å, facing 1 Br at 2.53 to 2.60 Å (N–H···Br 156 to 159°)", "H2 and H4": "1 N at 1.03 Å, facing 1 Br at 2.46 to 2.50 Å (N–H···Br 156 to 158°)", "H5, H6, H8, H9, H11 and H12": "1 C at 1.09 to 1.10 Å", "H7": "1 O at 0.98 Å, facing 1 Br at 2.24 Å (O–H···Br 166°)", "H10": "1 O at 0.97 Å, facing 1 Br at 2.35 Å (O–H···Br 166°)", "Pd": "4 N at 2.06 Å and 2 Br at 2.58 Å [PdN₄Br₂ octahedron, angles 83 to 97°]", "C1 and C2": "1 H at 1.09 Å, 1 N at 1.49 to 1.50 Å and 2 C at 1.52 to 1.53 Å", "C3 and C4": "2 H at 1.09 to 1.10 Å (107 to 108° apart), 1 O at 1.42 Å and 1 C at 1.53 Å (O–C–C 111 to 113°)", "O1 and O2": "1 H at 0.97 to 0.98 Å and 1 C at 1.42 Å", "Br1": "2 Pd at 2.58 Å (180° apart)", "Br2": "1 H at 2.24 Å"}, "lowest_mixture_of_other_formulas": [{"formula": "NH4Br", "space_group": "P-43m", "share_of_atoms": 0.409, "formation_energy_eV_per_atom": -0.6, "structure_is_from": "the Materials Project"}, {"formula": "H2O", "space_group": "R-3", "share_of_atoms": 0.204, "formation_energy_eV_per_atom": -1.067, "structure_is_from": "the Materials Project"}, {"formula": "C", "share_of_atoms": 0.176}, {"formula": "NH3·H2O", "space_group": "Pbca", "share_of_atoms": 0.159, "formation_energy_eV_per_atom": -0.675}, {"formula": "CH4", "space_group": "I-43m", "share_of_atoms": 0.028, "formation_energy_eV_per_atom": -0.258, "structure_is_from": "the Materials Project"}, {"formula": "Pd", "share_of_atoms": 0.023}], "energy_above_that_mixture_meV_per_atom": 160}, "measured": ["Measured at 93 K: a = 22.243 Å, b = 5.182 Å, c = 7.330 Å and β = 100.94° (Mian et al., Journal of the American Chemical Society, 2017; COD 4126105). The relaxed volume is 1.1% smaller. In the measured cell, the relaxed fractional coordinates put every atom but H within 0.13 Å of its measured place, and every H within 0.47 Å. A measured place of H is often rough, above all where it was found with X-rays, which hardly see H and put it too near the atom that it is bonded to.", "Measured: volume 9.55 Å³/atom (323 K, diffraction).", "Measured: volume 9.43 Å³/atom (123 K, diffraction).", "Measured: volume 9.45 Å³/atom (153 K, diffraction)."], "structure": {"cell": {"a": 21.85, "b": 5.157, "c": 7.386, "beta": 99.66}, "sites": [["N", "4c", 0.0707, 0, 0.8475], ["N", "4c", 0.0726, 0.9992, 0.2176], ["H", "4c", 0.0635, 0.1341, 0.7432], ["H", "4c", 0.0658, 0.8671, 0.3164], ["H", "4c", 0.072, 0.8204, 0.7883], ["H", "4c", 0.0753, 0.1796, 0.2776], ["H", "4c", 0.1322, 0.7213, 0.1374], ["H", "4c", 0.1346, 0.2689, 0.9819], ["H", "4c", 0.1626, 0.624, 0.7593], ["H", "4c", 0.1801, 0.041, 0.7361], ["H", "4c", 0.1842, 0.9212, 0.427], ["H", "4c", 0.1703, 0.3497, 0.392], ["H", "4c", 0.2287, 0.0317, 0.9529], ["H", "4c", 0.2296, 0.9294, 0.2508], ["Pd", "2a", 0, 1.0001, 0], ["C", "4c", 0.1315, 0.0581, 0.9665], ["C", "4c", 0.1318, 0.9322, 0.153], ["C", "4c", 0.1849, 0.9613, 0.8754], ["C", "4c", 0.1882, 1.0097, 0.2945], ["O", "4c", 0.1869, 0.6865, 0.8739], ["O", "4c", 0.1966, 0.2817, 0.3091], ["Br", "2a", 0, 0.4999, 0], ["Br", "4c", 0.0877, 0.4935, 0.5325]], "relaxed_in": "r²SCAN+rVV10", "before_relaxation": {"source": "a measured one from the Crystallography Open Database", "space_group": "C2", "cell": {"a": 22.243, "b": 5.182, "c": 7.33, "beta": 100.94}, "sites": [["N", "4c", 0.0673, 0, 0.843], ["N", "4c", 0.0729, 0.9935, 0.218], ["H", "4c", 0.0583, 0.1215, 0.7503], ["H", "4c", 0.0662, 0.8738, 0.3046], ["H", "4c", 0.0692, 0.8412, 0.7883], ["H", "4c", 0.077, 0.1529, 0.2743], ["H", "4c", 0.13, 0.7373, 0.1274], ["H", "4c", 0.1305, 0.2521, 0.985], ["H", "4c", 0.1661, 0.6438, 0.774], ["H", "4c", 0.1735, 0.0419, 0.7406], ["H", "4c", 0.1836, 0.9159, 0.4158], ["H", "4c", 0.1902, 0.3223, 0.4123], ["H", "4c", 0.2196, 0.0575, 0.9368], ["H", "4c", 0.2238, 0.9083, 0.2557], ["Pd", "2a", 0, 0.9977, 0], ["C", "4c", 0.1279, 0.0614, 0.9638], ["C", "4c", 0.1304, 0.9275, 0.1504], ["C", "4c", 0.1811, 0.9787, 0.8703], ["C", "4c", 0.1876, 0.9877, 0.2935], ["O", "4c", 0.1875, 0.7052, 0.871], ["O", "4c", 0.1955, 0.2724, 0.3074], ["Br", "2a", 0, 0.4976, 0], ["Br", "4c", 0.0869, 0.4947, 0.536]]}}, "notes_on_the_results": {"notes": ["DFT reaches this structure both by itself and after a learned potential has taken the relaxation's first steps. No distortion of lower symmetry was looked for, except any that an order of spins or orbitals brings, so the crystal may be unstable against one.", "The states at the Fermi level are averaged over about 0.1 eV. The mesh of k-points doesn't resolve so few, so they and the Sommerfeld coefficient are only rough.", "Through its 4 N and 2 Br, Pd shares corners with 2 Pd (Pd–Br–Pd 180°). That count leaves out C and O.", "The strongest bonds, judged by their lengths, form chains and single Br atoms, and the shortest contact between those is H–O at 2.21 Å. That joins two of one kind of part, and not parts of different kinds. Between atoms other than H it is O–O at 3.11 Å.", "The formation energy is relative to N₂ molecules, H₂ molecules, fcc Pd (ferromagnetic in r²SCAN+rVV10, unlike the real metal; the moments lower that metal by about 10 meV per Pd atom), graphite, O₂ molecules and solid Br₂.", "No lower state came from starting with parallel spins. The first, coarse run had moments, which died in the relaxation.", "Its Fermi level lies about 1.7 eV below a gap of about 2.5 eV, with 3 holes between them for every 44 atoms."]}, "run_times": {"relaxation_and_ground_state": ["The learned potential PET-MAD, first guess at the structure, which DFT may not use (44 atoms): 24 s on 4 vCPUs (AMD EPYC).", "r²SCAN+rVV10 single point, 5 runs (44 atoms): from 13 s (25 k-points, spin-polarised) to 22 s (80 k-points, spin-polarised, light settings) on 16 vCPUs (AMD EPYC), summing to 83 s.", "r²SCAN+rVV10 relaxation, 6 runs (44 atoms): from 14 s (36 k-points, 4 steps) to 1.9 min (100 k-points, spin-polarised, 9 steps) on 16 vCPUs (AMD EPYC), summing to 5.3 min.", "r²SCAN+rVV10 single point with band energies (44 atoms, 120 k-points, bands at 182 k-points): 53 s on 16 vCPUs (AMD EPYC).", "Together these used 2.0 vCPU-hours."]}}